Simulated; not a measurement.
{"material": "amorphous Si₆₈Mg₂₂B₁₀ oxynitride with 25% N", "nominal_atomic_percent": {"B": 3.94, "Mg": 8.67, "N": 15.15, "O": 45.45, "Si": 26.8}, "how_its_cells_were_made": "The learned potential PET-MAD-S 1.6 cooled 6 melts of about 102 atoms (starting temperature 4000 to 4300 K) at 110 to 120 K/ps, with its pressure corrected to DFT's, to 45% of their starting temperature, and then to 300 K in a few ps. VASP, in r²SCAN+rVV10 without spin, then relaxed each glass's atoms and volume at 0 K. Springs kept the hot anions from pairing. So fast a quench leaves more disorder than a real glass has, and the composition may really crystallise or unmix.", "cell": "Number 6 of 6. One cell's values scatter about the glass's.", "atoms_in_the_cell": {"B": 4, "Mg": 9, "N": 14, "O": 44, "Si": 25}, "structure": {"method": "A learned potential's quench, last relaxed in r²SCAN+rVV10 by our DFT code.", "cubic_cell_side_angstrom": 10.478, "positions_angstrom": {"B": [[4.58, 5.01, 0.8], [4.53, 0.19, 6.12], [4.03, 6.79, 6.91], [8.99, 8.26, 0.9]], "Mg": [[2.16, 0.41, 10.05], [2.68, 8.89, 7.36], [9.1, 4.4, 8.64], [8.92, 8.22, 3.6], [3.39, 3.46, 3.36], [6.82, 9.33, 5.09], [4.9, 1.16, 1.57], [1.79, 9.59, 2.25], [1.77, 4.9, 0.31]], "N": [[5.41, 2.74, 3.0], [2.55, 6.56, 6.69], [8.39, 7.24, 1.75], [9.65, 8.03, 10.05], [7.63, 4.26, 1.74], [8.57, 2.91, 7.37], [2.75, 7.39, 2.68], [5.09, 5.45, 2.04], [5.2, 0.55, 4.89], [8.16, 5.7, 9.85], [0.7, 5.09, 8.53], [2.74, 3.88, 6.84], [4.89, 5.65, 6.5], [4.27, 1.42, 9.97]], "O": [[2.11, 3.57, 1.83], [0.43, 2.16, 3.48], [0.33, 5.66, 3.2], [9.48, 0.62, 8.32], [6.87, 0.91, 8.75], [7.32, 2.33, 5.05], [1.35, 1.1, 1.22], [8.4, 2.64, 9.93], [10.09, 3.21, 1.24], [0.87, 2.39, 8.36], [0.16, 7.57, 7.0], [3.71, 0.0, 2.63], [6.36, 10.2, 1.07], [0.69, 5.07, 5.73], [8.75, 9.06, 5.64], [3.4, 9.94, 5.74], [8.03, 1.54, 1.86], [6.56, 7.43, 5.22], [4.97, 3.1, 5.63], [4.7, 0.54, 7.39], [0.28, 8.28, 2.84], [2.8, 1.83, 4.5], [7.6, 9.8, 3.39], [4.99, 3.86, 0.25], [4.97, 9.53, 9.49], [0.95, 6.6, 0.87], [5.0, 7.99, 1.18], [1.67, 10.29, 4.09], [7.06, 8.17, 9.85], [2.71, 3.64, 9.5], [3.57, 5.88, 0.39], [1.61, 10.41, 8.14], [9.14, 4.02, 4.7], [9.23, 6.67, 5.03], [2.99, 4.99, 4.32], [1.67, 9.16, 0.36], [8.24, 7.29, 7.65], [1.72, 7.56, 8.94], [8.95, 9.62, 1.2], [0.49, 1.24, 6.03], [7.41, 4.94, 6.38], [4.41, 7.97, 7.35], [5.03, 3.39, 8.2], [6.44, 5.02, 4.17]], "Si": [[7.77, 10.42, 1.95], [1.2, 6.55, 7.75], [4.02, 6.85, 1.81], [2.32, 5.16, 5.71], [0.85, 7.92, 10.27], [9.15, 7.71, 6.36], [8.1, 3.52, 5.89], [10.06, 5.32, 4.6], [8.27, 1.73, 8.51], [4.45, 4.02, 6.81], [4.24, 3.04, 9.56], [0.46, 0.97, 7.65], [1.2, 1.29, 4.59], [3.42, 0.24, 4.2], [1.7, 3.76, 8.16], [6.33, 5.9, 5.56], [8.08, 5.77, 1.02], [6.17, 4.32, 2.76], [5.86, 8.86, 0.17], [8.5, 2.88, 1.08], [0.91, 2.46, 1.92], [5.79, 2.16, 4.6], [8.31, 7.29, 9.26], [5.28, 0.53, 8.9], [1.14, 6.96, 2.54]]}}, "density": {"method": "The volume that VASP's r²SCAN+rVV10 gave after the learned potential's quench.", "known_error": "It was 4% from the measured density (root mean square) in 45 oxide glasses and dense films.", "g_per_cm3": 2.69}, "thermal_conductivity": {"method": "Calculated by the harmonic theory of Allen and Feldman, in r²SCAN+rVV10 without spin, by our plane-wave PAW DFT code. That relaxed the cell's atoms again at its volume, to 0.003 eV/Å, and found its force constants by perturbation theory, at 500 eV and Γ. They were interpolated to 4×4×4 wavevectors, with the long-ranged forces of the Born charges. A mode's diffusivity sums its couplings to the others by the heat flux, and we gave that sum's delta function a Gaussian's standard deviation of 1.6 meV, which is four spacings of the lower half of the modes. The modes have Bose–Einstein statistics, and the structure is frozen at every temperature. Anharmonicity, the long free paths of sound waves, any electrons' heat and a film's interfaces are left out.", "known_error": "It usually reads low, and it failed its check on films. For about 55 bulk oxide glasses at room temperature, it gave a median 0.8 of the measured value, and 0.65 to 1.1 for eight in ten. About a quarter of those were measured as diffusivities, which we multiplied by our own heat capacities. For 19 oxide and nitride films the median was 0.8 too, but that range was 0.5 to 1.6, and it predicted the changes between one laboratory's films no better than assuming none. In–Zn and In–Ga–Zn oxides read 0.45 to 0.75, and no oxide of Hf or Zr could be checked. Other temperatures are nearly unchecked, and the cold values can be much lower still, as Si₃N₄'s was at 100 K.", "at_300_k_w_per_m_k": 1.05, "along_x_y_and_z_at_300_k_w_per_m_k": [0.979, 0.988, 1.19], "by_temperature_w_per_m_k": {"100 K": 0.479, "150 K": 0.703, "200 K": 0.86, "250 K": 0.972, "300 K": 1.05, "400 K": 1.16, "500 K": 1.23, "600 K": 1.28}}, "dielectric_response": {"method": "Perturbation theory in r²SCAN+rVV10 by our DFT code, on a shifted 2×2×2 mesh, with the ions' part from the harmonic modes at Γ. One soft mode can dominate that part in a cell.", "known_error": "These weren't themselves checked against measurements. In 356 oxide cells both constants were a median 2% above those of a method in VASP, whose static constant erred by about 25% against measured oxides. That one was 1.6 to 1.8 times too high for five of nine films with much La or Zr, and only 0.4 to 0.6 of the four highest measured constants, those of Nb₂O₅, SrTa₂O₆, LaLuO₃ and a bismuth borate.", "electronic_dielectric_constant": 2.79, "static_dielectric_constant": 6.72, "mean_born_charges_e": {"B": 1.93, "Mg": 2.09, "N": -2.03, "O": -1.77, "Si": 3.18}}, "run_times": ["r²SCAN+rVV10 relaxation, perturbation theory with a field and Allen–Feldman sums in our DFT code (96 atoms): 352 s on 16 vCPUs (AMD EPYC)."]}